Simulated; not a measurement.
{"formula": "TlEuMnS3", "space_group": "P2_1/m", "property": "relaxed structure and formation energy", "method": {"name": "r²SCAN", "program": "our DFT code", "known_error": "On magnetic metals in our tests, it missed measured formation enthalpies by 0.08 eV per atom and volumes by 2% on average. Its competing phases and elements may have used any of our builds. Put on one zero, their energies agreed within 0.13 meV per atom in nine of ten, but about one magnetic run in fifty ended in another state."}, "notes": ["A learned potential took the relaxation's first steps, and DFT finished it. No distortion of lower symmetry was looked for, except any that an order of spins or orbitals brings, so the crystal may be unstable against one.", "The values with spin–orbit coupling rest on a further run, with no atom moved and the spins started along c. All the others leave it out. In our tests on six compounds, our DFT code and VASP differed by 0.01 eV per atom on average in the coupling's effect on the formation energy.", "The hull is built from a list of measured and predicted phases of these elements, in the same method. Most of those were relaxed by a learned potential and then loosely by DFT, which in a few left the potential's cell as it was.", "In our tests the cohesive energies of 22 transition metals missed by 0.4 eV per atom on average, and a compound carries its elements' errors in proportion.", "Without spin–orbit coupling, which lowers free atoms of Tl, Pb, Bi and Po, the cohesive energy is too high.", "A label such as S1 counts that element's sites, in the structure's order.", "Our list of phases has no other structure of this formula, so none was compared.", "r²SCAN can make the volume of a compound of divalent Eu 5% too small.", "r²SCAN can give a metal moments that are too large, or that the real one lacks, and can choose the wrong order."], "caution": "Some of these results are doubtful; see the notes after them.", "values": {"formation_energy_eV_per_atom": -1.321, "energy_above_hull_meV_per_atom": 30, "cohesive_energy_eV_per_atom": 4.05, "band_gap_eV": 0.0, "states_at_fermi_level_per_eV_per_atom": 0.54, "unenhanced_sommerfeld_coefficient_mJ_per_K2_per_mol_of_atoms": 1.27, "density_g_per_cm3": 5.88, "volume_Å3_per_atom": 23.89, "magnetic_order": "antiferromagnetic", "kind_of_order_is_decided_in_this_method": true, "net_moment_μB_per_formula_unit": 0.0, "formation_energy_with_spin_orbit_eV_per_atom": -1.3, "band_gap_with_spin_orbit_eV": 0.0, "states_at_fermi_level_with_spin_orbit_per_eV_per_atom": 0.59, "dimensions_of_bonding": 3, "is_polar": false, "nearest_neighbours_Å": {"Mn–S": 2.37, "Eu–S": 2.87, "Tl–S": 3.23}, "neighbours": {"Tl": "7 S at 3.23 to 3.69 Å and 1 Mn at 3.69 Å [1 more S at 4.00 Å]", "Eu": "7 S at 2.87 to 3.17 Å and 2 Mn at 3.40 Å", "Mn": "5 S at 2.37 to 2.42 Å, 2 Eu at 3.40 Å, 2 Mn at 3.48 Å and 1 Tl at 3.69 Å", "S1": "1 Mn at 2.42 Å, 3 Eu (1 at 2.88 and 2 at 2.98 Å) and 2 Tl at 3.27 Å", "S2": "1 Mn at 2.41 Å, 3 Eu (1 at 2.87 and 2 at 2.95 Å) and 2 Tl at 3.23 Å", "S3": "3 Mn (2 at 2.37 and 1 at 2.38 Å), 1 Eu at 3.17 Å and 3 Tl (1 at 3.32 and 2 at 3.69 Å)"}, "shortest_distances_of_other_pairs_Å": {"Tl–Tl": 3.9}, "lowest_mixture_of_other_formulas": [{"formula": "TlEu2S3", "space_group": "P-3m1", "share_of_atoms": 0.5, "formation_energy_eV_per_atom": -1.836, "structure_is_by_analogy": true}, {"formula": "MnS", "space_group": "F-43m", "share_of_atoms": 0.238, "formation_energy_eV_per_atom": -1.12, "structure_is_from": "the Materials Project"}, {"formula": "TlMn4S8", "space_group": "R-3m", "share_of_atoms": 0.155, "formation_energy_eV_per_atom": -0.769, "structure_is_from": "Alexandria"}, {"formula": "Tl2S", "space_group": "P3", "share_of_atoms": 0.107, "formation_energy_eV_per_atom": -0.436, "structure_is_from": "the Materials Project"}], "energy_above_that_mixture_meV_per_atom": 30}, "structure": {"cell": {"a": 7.14, "b": 4.49, "c": 9.299, "beta": 105.96}, "sites": [["Tl", "2e", 0.1445, 0.25, 0.1647], ["Eu", "2e", 0.7269, 0.25, 0.4256], ["Mn", "2e", 0.3844, 0.25, 0.8606], ["S", "2e", 0.0685, 0.25, 0.6777], ["S", "2e", 0.5477, 0.25, 0.6661], ["S", "2e", 0.6605, 0.25, 0.0741]], "relaxed_in": "r²SCAN", "before_relaxation": {"source": "a calculated one from the Open Quantum Materials Database", "space_group": "P2_1/m", "cell": {"a": 7.218, "b": 4.327, "c": 9.506, "beta": 106.57}, "sites": [["Tl", "2e", 0.1413, 0.25, 0.1646], ["Eu", "2e", 0.7283, 0.25, 0.435], ["Mn", "2e", 0.3831, 0.25, 0.8526], ["S", "2e", 0.0767, 0.25, 0.6823], ["S", "2e", 0.551, 0.25, 0.6736], ["S", "2e", 0.6577, 0.25, 0.0624]]}}, "notes_on_the_results": {"notes": ["The states at the Fermi level are averaged over about 0.1 eV. Its bands overlap so little that this average may be what gives it most of them, so they and the Sommerfeld coefficient are only rough.", "Through its 7 S, Tl shares faces with 2 Tl and 1 Eu, edges with 2 Tl, 3 Eu and 5 Mn, and corners with 6 Eu and 3 Mn. Through its 7 S, Eu shares faces with 1 Tl and 2 Mn, edges with 3 Tl and 6 Eu, and corners with 6 Tl and 3 Mn. Through its 5 S, Mn shares faces with 2 Eu, edges with 5 Tl and 2 Mn, and corners with 3 Tl, 3 Eu and 2 Mn (Mn–S–Mn 143°).", "The formation energy is relative to hcp Tl, distorted bcc Eu (antiferromagnetic in r²SCAN), antiferromagnetic δ-Mn (lower in r²SCAN than its usual form) and orthorhombic S₈.", "The MnS in the mixture lies 45 meV per atom below its usual form, which is in space group Fm-3m (COD 9008675).", "Any gap is under 0.05 eV, as the valence and conduction bands touch or nearly do. They are at most 0.03 eV apart. r²SCAN puts europium's filled 4f states too high, which often closes a gap. In that functional the crystal's electrons nearly fill whole bands, so the real one may well be a semiconductor.", "With spin–orbit coupling any gap is at most 0.03 eV."]}, "run_times": {"relaxation_and_ground_state": ["The learned potential PET-OMat, first guess at the structure, which DFT may not use (12 atoms): 10 s on 4 vCPUs (AMD EPYC).", "Our DFT code, r²SCAN single point (12 atoms, 36 k-points, spin-polarised): 28 s on 4 vCPUs (Intel Xeon).", "Our DFT code, r²SCAN single point, 30 runs (spin-polarised, light settings): from 10 s (12 atoms, 120 k-points) to 35 s (24 atoms, 60 k-points) on 16 vCPUs (Intel Xeon), summing to 10 min.", "Our DFT code, r²SCAN relaxation, 4 runs (12 atoms, spin-polarised): from 55 s (320 k-points, 2 steps) to 88 s (140 k-points, 8 steps) on 16 vCPUs (Intel Xeon), summing to 4.4 min.", "Our DFT code, r²SCAN single point with band energies (12 atoms, 320 k-points, bands at 236 k-points, spin-polarised): 1.7 min on 16 vCPUs (Intel Xeon).", "Our DFT code, r²SCAN single point with density of states (12 atoms, 72 k-points, 576-point k-mesh for the density of states, spin-polarised): 99 s on 16 vCPUs (Intel Xeon).", "Our DFT code, r²SCAN+SOC single point with density of states (12 atoms, 72 k-points, 576-point k-mesh for the density of states): 17 min on 16 vCPUs (Intel Xeon).", "Our DFT code, r²SCAN+SOC single point with band energies (12 atoms, 72 k-points, bands at 16 k-points): 50 s on 16 vCPUs (Intel Xeon).", "Together these used 9.6 vCPU-hours."]}}